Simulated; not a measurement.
{"compound": "Ba(C13H25N2)2", "formula": "C26H50BaN4", "g_per_mol": 556.0, "ligands_with_charges_guessed_from_their_bond_lengths": {"C13H25N2": "CC(=CC(C)=NC(C)(C)C)[N-]C(C)(C)C, bound by 3 C and 2 N"}, "crystal": "The start is a measured structure (at 295 K, 2004, doi:10.1021/om049566c; COD 4062717). As it's used here, it's in P2_1/c and is made of molecules, with 4 C26H50BaN4 in a primitive cell.", "method": "Plane-wave PAW DFT in VASP 6.6.1, at 520 eV, without spin–orbit coupling. rev-vdW-DF2 relaxed the crystal, with its cell and in its starting symmetry unless a mode at Γ proved clearly unstable, and the free molecule. r²SCAN-D4, r²SCAN+rVV10 and, in all but the dearest crystals, PBE0-D4 are single points on those structures. The compound is taken to stay this crystal and to evaporate whole: melting, other crystal forms, the loss of a ligand and decomposition weren't calculated, so a value doesn't show that it can be sublimed. Each molecule is in a cube that keeps it over 9 Å from its images, with a dipole correction. The crystal's k-mesh is 2×2×1 for its energies, in a primitive cell of 10.3×11.7×23.6 Å, and repeats over at least 10.5 Å for its relaxation. PBE0's exact exchange is cut off at 7 Å in both phases. No larger or smaller molecule was tried in the vapour. Its vibrations weren't calculated, so it has no vapour pressure, and the crystal's stability is untested.", "known_errors": ["In a check against measurements, rev-vdW-DF2 met our marks for enthalpies and temperatures, but missed our mark for changes between like compounds. They're mostly halides, carbonyls, cyclopentadienyls and β-diketonates, with no amide or alkoxide. Some vibrations, single points and gases' shapes were redone after its first scores.", "On 69 measured crystals the enthalpy's mean error was 13% in rev-vdW-DF2, 13% in r²SCAN-D4, 19% in r²SCAN+rVV10 and 11% in PBE0-D4, with biases of +8%, +3%, +17% and +3%. Part of that is the measurements', as two of one compound differ by 13% on average, in the 39 that have several. In rev-vdW-DF2 the change between 92 like pairs was off by 14 kJ/mol (81% of its mean size), with the right sign in 40 of the 53 changes of 10 kJ/mol or more.", "On 29, the kelvins at which a measured pressure is reached were off by 8%, 12%, 8% and 12%, in that order of methods, and the pressures by a mean 1.0, 1.6, 1.0 and 1.7 powers of ten. For the 16 metal-organics, hypothetical packings included, log10 of the calculated pressure over the measured one averaged +1.2, +1.9, +0.1 and +2.4, and 9 M(acac)3's entropies of sublimation were 12 to 20% too high, which r²SCAN+rVV10's high enthalpies offset.", "Hypothetical packings were off by 24% in 25 enthalpies and 15% in 6 temperatures, in rev-vdW-DF2. The worst temperature, ZrBr4's, was off by -44%.", "A second DFT program, our DFT code, repeated 44 early crystals' static energies on the same structures. It differed by a mean 1.5% in r²SCAN+rVV10, but was always lower in rev-vdW-DF2: by 4 to 7% for compounds with carbon, and by up to 18% for halides.", "In small crystals, 680 eV (six tested) or finer grids (five) moved the static energies by 0.6% at most. Another 3 Å on the least vacuum and the mesh's least repeat (eleven) moved them by up to 0.3%, or 2% in SbI3. A larger cell for the vibrations moved six crystals' entropies by up to 1.6%, and their lowest optical modes by up to 7%, but in 39 whose first cell had forces of over 0.04 eV/Å it moved the entropy by up to 6%, and in 17 of those a low mode by 10 to 58%. ", "For a random 30 early molecules of over 35 atoms, a longer search of the gas's shapes, from another seed, gained at most 0.6 kJ/mol (0.3% of the static energy). "], "spin": {"net_unpaired_electrons": "0", "about": "No other spin of the crystal's own molecule was calculated."}, "sublimation": [{"change": "Ba(C13H25N2)2, crystal → Ba(C13H25N2)2, gas", "static_energy_kJ_per_mol": {"rev-vdW-DF2": 154.8, "r²SCAN-D4": 134.4, "r²SCAN+rVV10": 158.9, "PBE0-D4": 126.8, "range": "32.1 kJ/mol, 22% of their mean size"}, "enthalpy_at_298_K_kJ_per_mol_guessed_as_2RT_less": {"rev-vdW-DF2": 149.9, "r²SCAN-D4": 129.5, "r²SCAN+rVV10": 153.9, "PBE0-D4": 121.8, "range": "32.1 kJ/mol, 23% of their mean size"}}], "parts_of_the_first_static_energy_kJ_per_mol": {"parting_the_rigid_molecules_in_rev-vdW-DF2": 163.9, "their_relaxing_in_the_gas_in_rev-vdW-DF2": -9.0, "the_D4_term_of_r²SCAN-D4": 99.7, "the_D4_term_of_PBE0-D4": 156.5}, "in_rev-vdW-DF2": {"mean_bonds_Å": {"measured": {"Ba–N": 2.65, "Ba–C": 3.119}, "relaxed_crystal": {"Ba–N": 2.677, "Ba–C": 3.181}, "gas": {"Ba–N": 2.654, "Ba–C": 3.167}}, "crystal": {"density_g_per_cm3": 1.297, "short_contacts_between_molecules_Å": {"H···H": 2.13, "C···H": 2.77, "C···C": 3.61, "Ba···C": 4.24}, "space_group": "P2_1/c", "hall_symbol": "-P 2ybc", "cell_Å_and_degrees": [10.312, 11.713, 23.579, 90.0, 91.131, 90.0], "fractional_sites": "Ba 0.3205 0.6652 0.8595; N 0.2238 0.7676 0.9487; N 0.4904 0.8157 0.9077; N 0.3427 0.4463 0.8307; N 0.1166 0.6031 0.7936; C 0.0072 0.6923 0.9807; C 0.1660 0.7857 0.0501; C 0.2170 0.5986 0.0052; C 0.7226 0.8042 0.8785; C 0.6652 0.8931 0.9726; C 0.6321 0.6847 0.9551; C 0.5466 0.3456 0.8659; C 0.5455 0.4882 0.7879; C 0.4431 0.2997 0.7697; C 0.1674 0.7449 0.7251; C 0.0089 0.5932 0.6990; C 0.9472 0.7533 0.7655; C 0.0767 0.9362 0.9319; C 0.5039 0.0212 0.8765; C 0.2571 0.2827 0.8882; C 0.9082 0.5314 0.8337; C 0.1513 0.7154 0.9952; C 0.6262 0.8039 0.9274; C 0.4657 0.3922 0.8153; C 0.0562 0.6712 0.7477; C 0.2943 0.9218 0.8890; C 0.1217 0.4508 0.8629; C 0.2018 0.8685 0.9252; C 0.4334 0.9113 0.8917; C 0.2464 0.3978 0.8582; C 0.0553 0.5326 0.8276; H 0.9981 0.6503 0.9389; H 0.9486 0.7706 0.9799; H 0.9655 0.6342 0.0124; H 0.2697 0.7981 0.0606; H 0.1209 0.7407 0.0858; H 0.1204 0.8705 0.0466; H 0.2023 0.5428 0.9678; H 0.1758 0.5540 0.0419; H 0.3219 0.6103 0.0131; H 0.6930 0.7411 0.8460; H 0.8202 0.7806 0.8944; H 0.7306 0.8878 0.8575; H 0.6786 0.9788 0.9547; H 0.7572 0.8686 0.9940; H 0.5901 0.8985 0.0051; H 0.5606 0.6790 0.9892; H 0.7293 0.6657 0.9729; H 0.6086 0.6178 0.9235; H 0.5482 0.4082 0.9009; H 0.6475 0.3311 0.8532; H 0.5094 0.2645 0.8822; H 0.4872 0.5308 0.7544; H 0.6345 0.4546 0.7688; H 0.5766 0.5524 0.8198; H 0.3816 0.2295 0.7848; H 0.5368 0.2626 0.7572; H 0.3952 0.3377 0.7321; H 0.2007 0.8071 0.7577; H 0.1358 0.7942 0.6876; H 0.2496 0.6900 0.7134; H 0.9739 0.6450 0.6627; H 0.9292 0.5368 0.7118; H 0.0893 0.5388 0.6847; H 0.8548 0.7094 0.7724; H 0.9299 0.8179 0.7322; H 0.9755 0.7986 0.8050; H 0.9987 0.9008 0.9044; H 0.0423 0.9334 0.9756; H 0.0903 0.0261 0.9200; H 0.5136 0.0771 0.9140; H 0.4466 0.0683 0.8444; H 0.6013 0.0071 0.8599; H 0.2852 0.2145 0.8588; H 0.1640 0.2581 0.9065; H 0.3305 0.2847 0.9227; H 0.8736 0.6128 0.8510; H 0.8777 0.4627 0.8623; H 0.8581 0.5185 0.7926; H 0.2593 0.0003 0.8688; H 0.0577 0.4061 0.8919"}, "gas": {"Ba(C13H25N2)2": {"search": "The learned potential OrbMol-v2 relaxed 48 shaken starts, with any groups turned, and no other isomer tried. DFT relaxed the shape that it has in the crystal's start, and the potential's lowest. They ended within 0.3 kJ/mol.", "ligand_atoms_at_bonding_distance": "Ba has 6 C and 4 N", "dipole_D": 1.02, "structure_Å": "Ba -0.187 0.296 -0.081; N -1.162 -2.068 0.518; N -1.974 -0.394 -1.965; N 0.769 2.227 1.501; N 2.431 0.073 0.005; C -0.360 -3.152 2.682; C -2.716 -3.492 1.803; C -1.961 -1.255 2.615; C -4.047 -0.317 -3.412; C -3.722 1.141 -1.429; C -2.345 1.566 -3.461; C -0.734 4.006 2.545; C -0.175 3.936 0.126; C 1.616 4.532 1.754; C 2.558 0.333 -2.366; C 4.649 0.464 -1.009; C 3.494 -1.761 -1.412; C 0.024 -4.158 -0.221; C -1.315 -1.667 -4.041; C 1.069 1.935 3.980; C 3.554 -1.436 1.670; C -1.516 -2.531 1.869; C -2.990 0.459 -2.603; C 0.377 3.644 1.536; C 3.294 -0.253 -1.142; C -0.523 -2.325 -1.800; C 1.863 0.243 2.351; C -0.613 -2.789 -0.447; C -1.316 -1.384 -2.540; C 1.218 1.512 2.520; C 2.599 -0.320 1.256; H 0.545 -2.528 2.594; H -0.117 -4.174 2.367; H -0.638 -3.193 3.748; H -2.465 -4.422 1.273; H -3.550 -3.012 1.268; H -3.057 -3.760 2.817; H -1.104 -0.571 2.756; H -2.355 -1.492 3.616; H -2.749 -0.738 2.043; H -3.663 -0.689 -4.370; H -4.908 0.336 -3.632; H -4.410 -1.176 -2.826; H -4.177 0.382 -0.774; H -4.510 1.822 -1.788; H -3.018 1.738 -0.823; H -1.801 1.162 -4.325; H -1.630 2.151 -2.856; H -3.112 2.262 -3.838; H -1.553 3.270 2.497; H -1.154 4.995 2.297; H -0.373 4.053 3.580; H -1.111 3.374 -0.051; H 0.565 3.646 -0.638; H -0.410 5.004 -0.003; H 1.352 5.599 1.674; H 2.378 4.300 0.994; H 2.065 4.367 2.744; H 1.613 -0.212 -2.547; H 3.165 0.241 -3.280; H 2.338 1.400 -2.199; H 5.259 0.315 -1.915; H 5.225 0.093 -0.149; H 4.487 1.544 -0.868; H 4.196 -2.230 -0.712; H 3.896 -1.904 -2.428; H 2.528 -2.288 -1.353; H 0.926 -4.071 0.405; H -0.663 -4.846 0.291; H 0.312 -4.619 -1.175; H -2.096 -2.402 -4.295; H -0.351 -2.108 -4.334; H -1.482 -0.772 -4.650; H 1.497 2.932 4.159; H 1.579 1.229 4.647; H 0.008 1.978 4.271; H 3.211 -2.408 1.278; H 3.621 -1.512 2.762; H 4.569 -1.269 1.282; H 0.071 -2.980 -2.441; H 2.032 -0.280 3.294"}}}, "run_times": ["r²SCAN single point on a molecule, to choose its spin, in VASP (81 atoms): 54 s on 32 vCPUs (AMD EPYC).", "rev-vdW-DF2 relaxation of a crystal and its cell in VASP (324 atoms): 5,066 s on 32 vCPUs (AMD EPYC).", "single points on a crystal, up to r²SCAN+rVV10, in VASP (324 atoms): 1,355 s on 32 vCPUs (AMD EPYC).", "single points on a crystal, up to PBE0, in VASP (324 atoms): 8,641 s on 32 vCPUs (AMD EPYC).", "rev-vdW-DF2 single point on a molecule in its crystal's shape, in VASP (81 atoms): 205 s on 32 vCPUs (AMD EPYC).", "a search of a molecule's shapes, with the learned potential OrbMol-v2 (81 atoms): 455 s on 8 vCPUs (Intel Xeon).", "rev-vdW-DF2 relaxation of a molecule in VASP, 2 runs (81 atoms): 2,194 to 2,747 s each on 32 vCPUs (AMD EPYC).", "single points on a molecule, up to r²SCAN+rVV10, in VASP (81 atoms): 468 s on 32 vCPUs (Intel Xeon).", "single points on a molecule, up to PBE0, in VASP (81 atoms): 444 s on 32 vCPUs (AMD EPYC)."]}